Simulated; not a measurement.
{"formula": "CsRb2CdH5", "space_group": "I4/mcm", "property": "point defect", "of": {"defect": "interstitial Cs"}, "method": {"name": "HSE06 supercell at one k-point, with the atoms held where r²SCAN left them after a search in PBEsol, and corrected for its size", "program": "VASP 6.6.1, with our DFT code for the band gap and the permittivities, and pydefect 0.10.1 for the correction"}, "notes": ["Charges from +1 to −1 were calculated, in a supercell of 72 atoms whose images lie 11.4 Å apart. There, at one mean-value k-point, away from Γ, VASP relaxed eight defect structures with PBEsol, and then, with r²SCAN, the best at each charge that the defect held. A relaxation stops, often at its first step in the second functional, once it is predicted to gain under 4 meV more in the first or 8 meV in the second, and that gain is counted. One that runs out of steps may have up to 50 meV left. The size correction (after Kumagai and Oba) uses a static permittivity of 7.4 to 8.1 by axis.", "Only its likeliest places were calculated, so a lower one may have been missed. Only the nearest neighbours are listed, so longer bonds may be left out.", "The remaining notes are on the crystal's structure and ground state.", "The gap in r²SCAN is typically 20 to 30% too narrow, by our tests."], "caution": "Some of these results are doubtful; see the notes after them.", "values": {"host_band_gap_eV": 3.79, "stable_charges": [1, 0], "transition_levels": [{"charges": "+1/0", "above_valence_band_eV": 3.33, "below_conduction_band_eV": 0.46}]}, "structure": {"cell": {"a": 8.079, "c": 12.334}, "sites": [["Cs", "4a", 0, 0, 0.25], ["Rb", "8h", 0.1804, 0.6804, 0], ["Cd", "4b", 0, 0.5, 0.25], ["H", "4c", 0, 0, 0], ["H", "16l", 0.1269, 0.6269, 0.3413]], "relaxed_in": "r²SCAN", "starting_structure": "a calculated one from the Alexandria database"}, "ground_state": {"method": "r²SCAN", "program": "our DFT code", "energy_above_hull_meV_per_atom": 0, "magnetic_order": "none"}, "notes_on_the_results": {"notes": ["VASP then ran HSE06 on three of the defect's structures and on the perfect cell, with the atoms held. Those are the states that were stable in r²SCAN or might become so, and the hybrid hasn't tested any other charge. The valence-band top is the perfect cell's highest level, moved by r²SCAN's step from its k-point to the true top, and the gap of 3.8 eV is HSE06's by our DFT code.", "As the Fermi level rises through the gap, the defect's charge goes from +1 to 0. (+1/0) lies 3.33 eV above the valence-band top and 0.46 eV below the conduction-band bottom. No negative state was found to be stable in the gap (though the crossing (0/−1) lies only 0.09 eV inside the conduction band).", "Counting from the valence-band top, the study from r²SCAN's energies, in the same gap, has (+1/0) at 3.26 eV.", "At a charge of +1, it has 5 H at 2.67 to 3.11 Å, and one Cs atom has moved 1.1 Å away from it. At a charge of 0, with one unpaired electron and 45% of the atoms' spin on two Rb and one Cs, it has 6 H at 2.70 to 3.15 Å, 1 Rb at 3.24 Å and 1 Cd at 3.24 Å, and one Rb atom has moved 1.7 Å away from it.", "HSE06 often makes so wide a gap too narrow, by a few tenths of an eV or, in the widest, by over 2 eV, so levels may lie further from one edge or both than is given, and one just inside the true gap may be missed."], "on_the_method": {"known_error": "This sort of defect wasn't checked systematically, but donors' levels deeper than 0.1 eV were 0.3 eV from measured ones on average, and anion vacancies' 0.5 eV."}}, "run_times": {"this_property": ["Our DFT code, r²SCAN single point (18 atoms, 3×3×3 k-mesh): 7 s on 4 vCPUs (Intel Xeon).", "Our DFT code, HSE06 single point with band energies (18 atoms, 16 k-points, bands at 1 k-point): 44 s on 16 vCPUs (Intel Xeon).", "Our DFT code, r²SCAN single point with band energies (18 atoms, 75 k-points, bands at 4 k-points): 11 s on 4 vCPUs (Intel Xeon).", "Our DFT code, r²SCAN DFPT Γ-point phonons, permittivity and Born charges with their ground state (18 atoms, 3×3×3 k-mesh, further k-points of its own for the field's response): 42 s on 16 vCPUs (Intel Xeon).", "pydefect, finite-size charge corrections, 10 runs: 1 to 2 s each on 4 vCPUs, summing to 18 s.", "Its runs, timed or not, include those on the perfect crystal, and the semilocal search for the defect's structures."]}}